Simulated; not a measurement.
{"formula": "SnTa2O6", "space_group": "C2/c", "property": "barrier to an ion's migration", "of": {"ion": "O", "charge": -2, "mechanism": "vacancy", "path": "the easiest that leads in all three directions"}, "method": {"name": "r²SCAN in a supercell, on paths from nudged elastic bands in the learned potential PET-MAD", "program": "The DFT code, with UPET 0.3.1 and ASE 3.30 for the paths", "known_error": "For doubly charged ions in crystals without moments we have compared only four barriers with measurements, which plain r²SCAN missed by 0.1 to 0.3 eV, three of them too low."}, "notes": ["The barrier is the least energy, above the lowest form of one isolated vacancy, at which the hops that were found join into one network in three directions. The energy to make the vacancy, its binding to other defects, and zero-point motion are left out.", "The supercell has 108 atoms and repeats every 11.1 Å, with the crystal's lattice held. The vacancy is made by removing O²⁻, against a uniform background charge, so no polaron goes with it.", "The potential's own values and the size corrections come from structures that the learned potential PET-MAD relaxed and DFT didn't. The potential was trained on r²SCAN, and has no notion of charge.", "Each energy has its own size correction, for the strain between the defect and its periodic copies, which the potential finds in a cell of 324 atoms.", "An element's sites are numbered in the order in which the structure lists them.", "Fixed settings of the search for hops, unless a run says otherwise: BFGS relaxes the defect's forms to 0.015 eV/Å or for 150 steps, whichever comes first. A band starts with 5 to 9 images between its ends, and has springs of 1 eV/Å² and the improved tangent. FIRE moves it to 0.3 eV/Å or for 25 steps, and then, with its top image climbing and looser limits for the others, to 0.04 eV/Å or for 80 steps. A band that passes a resting place is split there. A top image that hasn't settled is then moved on its own, by BFGS. A hop is given up if its ends relax to other places, if over 0.12 eV/Å is left on its top image, or if an atom jumps over 2.2 Å between images. In a larger cell BFGS relaxes each form and saddle to 0.01 eV/Å or for 110 steps, with a saddle kept from moving along its band. Any band still running 120 minutes into the search is stopped, and so is any relaxation at 180 minutes.", "Fixed settings of DFT's correction of a hop: it takes up to 10 quasi-Newton steps, which start from the potential's force constants and move no atom over 0.2 Å. They end once the next is predicted to change the energy by under 0.02 eV, or 0.06 after the last that is allowed, and that change is added. A saddle whose first forces reach 0.15 eV/Å (rms) is also tested by a step off it, if any step is left.", "The values leave out spin–orbit coupling.", "The remaining notes are on the crystal's structure and ground state.", "The gap in r²SCAN is typically 20 to 30% too narrow, by our tests."], "caution": "Some of these results are doubtful; see the notes after them.", "structure": {"cell": {"a": 17.264, "b": 4.87, "c": 5.556, "beta": 91.38}, "sites": [["Sn", "4e", 0, 0.2289, 0.25], ["Ta", "8f", 0.1699, 0.2434, 0.6635], ["O", "8f", 0.073, 0.08, 0.5945], ["O", "8f", 0.1442, 0.4594, 0.928], ["O", "8f", 0.2188, 0.062, 0.3515]], "relaxed_in": "r²SCAN", "starting_structure": "a calculated one from the Materials Project"}, "values": {"barrier_in_all_three_directions_eV": 2.0, "hops_calculated_in_DFT": [{"between": "O1 and O1", "length_Å": 2.82, "saddle_above_the_lowest_form_eV": 2.0}], "energy_above_the_lowest_form_eV": {"O1": 0.0, "O2": 0.36}, "neighbours_of_the_moving_ion": {"at_the_limiting_saddle": "2 Sn at 1.99 Å and 2 O at 2.77 Å", "nearest_other_atom_there": "O at 3.35 Å", "nearest_Sn_there_had_they_not_moved": "1.78 Å", "nearest_Sn_when_it_is_on_its_lattice_site": "2 at 2.16 to 2.38 Å"}, "size_correction_in_the_barrier_eV": 0.01, "by_the_learned_potential_alone": {"barrier_in_all_three_directions_eV": 2.04, "energies_along_the_limiting_hop_without_size_correction_eV": [0.0, 0.82, 1.75, 2.02, 1.73, 0.79, 0.0], "limiting_hop_bows_by_Å": 0.0}}, "ground_state": {"method": "r²SCAN", "program": "dft", "energy_above_hull_meV_per_atom": 0, "magnetic_order": "none"}, "notes_on_the_results": {"notes": ["As the potential relaxes it, without DFT, the vacancy is lowest at O1. It is 0.32 eV higher at O2 and 0.78 eV higher at O3.", "The path also needs 4 other kinds of hop, with lower saddles, which this calculation left to the potential.", "On the potential's vacancy and saddle, r²SCAN found forces of 0.13 eV/Å (rms). Relaxing them in r²SCAN moved atoms by up to 0.08 Å. That took 1 step for the vacancy and 1 step for the saddle.", "The easiest path, which crosses the crystal along c, takes 1.10 eV, by a calculation that rests partly on structures which only the potential relaxed.", "In the supercell the potential has 1.11 eV for the saddle that limits its own easiest path, and on the same structures, with no atom moved, a second potential, PET-OMat, has 0.88 eV.", "The search follows a limited number of forms and hops, and can miss a lower path. Of 22 candidate hops, 15 were followed to a saddle.", "The remaining notes are on the crystal's structure and ground state.", "The crystal's relaxation began in space group Cc with 18 atoms in the primitive cell, and ended within 0.03 Å of the higher symmetry of space group C2/c."]}, "run_times": {"this_property": ["The learned potential PET-MAD, relaxations and nudged elastic bands for a vacancy's hops (107 atoms, at least 15 paths, minima and saddles relaxed again with 323 atoms): 47 min on 16 vCPUs (AMD EPYC).", "The learned potential PET-MAD, finite-difference Hessian to precondition DFT's steps, 3 runs (107 atoms): 2.5 to 2.8 min each on 4 vCPUs (AMD EPYC), summing to 7.9 min.", "r²SCAN single point, 6 runs (107 atoms, 1 k-point, charged cell): 32 to 86 s each on 4 vCPUs, summing to 5.2 min.", "Together these used 13 vCPU-hours."]}}